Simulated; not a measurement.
{"formula": "RbPbTaO4", "space_group": "P2_1/m", "property": "relaxed structure and formation energy", "method": {"name": "r²SCAN", "program": "dft", "known_error": "On oxides and halides in our tests, it missed measured formation enthalpies by 0.07 eV per atom and volumes by 1% on average. Its competing phases and elements may have used any of our builds. Put on one zero, their energies agreed within 0.13 meV per atom in nine of ten, but about one magnetic run in fifty ended in another state."}, "notes": ["A learned potential took the relaxation's first steps, and DFT finished it. No distortion of lower symmetry was looked for, except any that an order of spins or orbitals brings, so the crystal may be unstable against one.", "The values with spin–orbit coupling rest on a further run, with no atom moved. All the others leave it out. In our tests on four compounds of Pb, formation energies lay 0.12 eV per atom below measured enthalpies on average without the coupling, and 0.03 below with it.", "The hull is built from a list of measured and predicted phases of these elements, in the same method. Most of those were relaxed by a learned potential and then loosely by DFT, which in a few left the potential's cell as it was.", "In our tests the cohesive energies of 22 transition metals missed by 0.4 eV per atom on average, and a compound carries its elements' errors in proportion.", "Without spin–orbit coupling, which lowers free atoms of Tl, Pb, Bi and Po, the cohesive energy is too high.", "A label such as O1 counts that element's sites, in the structure's order.", "The formation energy is relative to bcc Rb, fcc Pb, bcc Ta and O₂ molecules.", "Our list of phases has no other structure of this formula, so none was compared.", "In a wide-gap oxide of Ti, V, Nb, Ta, Mo or W, the gap in r²SCAN is typically 0 to 15% below the measured edge of absorption, by our tests.", "With spin–orbit coupling a gap in r²SCAN is usually too narrow, so it needn't be nearer the real one than the gap without."], "structure": {"cell": {"a": 6.759, "b": 6.305, "c": 8.079, "beta": 115.45}, "sites": [["Rb", "2e", 0.192, 0.25, 0.4637], ["Pb", "2e", 0.333, 0.25, 0.0553], ["Ta", "2e", 0.7834, 0.25, 0.7939], ["O", "2e", 0.937, 0.25, 0.6581], ["O", "2e", 0.9899, 0.25, 0.0389], ["O", "4f", 0.3972, 0.5099, 0.2583]], "relaxed_in": "r²SCAN", "before_relaxation": {"source": "a calculated one from the Alexandria database", "space_group": "P2_1/m", "cell": {"a": 6.849, "b": 6.444, "c": 8.14, "beta": 113.79}, "sites": [["Rb", "2e", 0.1991, 0.25, 0.4684], ["Pb", "2e", 0.3223, 0.25, 0.0487], ["Ta", "2e", 0.786, 0.25, 0.7998], ["O", "2e", 0.9425, 0.25, 0.6637], ["O", "2e", 0.984, 0.25, 0.0413], ["O", "4f", 0.3914, 0.5122, 0.2498]]}}, "values": {"formation_energy_eV_per_atom": -2.29, "energy_above_hull_meV_per_atom": 112, "cohesive_energy_eV_per_atom": 5.56, "band_gap_eV": 4.03, "gap_is_direct": true, "least_direct_gap_eV": 4.03, "density_g_per_cm3": 5.74, "volume_Å3_per_atom": 22.2, "magnetic_order": "none", "formation_energy_with_spin_orbit_eV_per_atom": -2.252, "band_gap_with_spin_orbit_eV": 3.89, "least_direct_gap_with_spin_orbit_eV": 3.89, "dimensions_of_bonding": 3, "is_polar": false, "nearest_neighbours_Å": {"Ta–O": 1.81, "Pb–O": 2.23, "Rb–O": 2.79}, "neighbours": {"Rb": "8 O at 2.79 to 3.31 Å", "Pb": "3 O (2 at 2.23 and 1 at 2.27 Å) [PbO₃ trigonal pyramid]", "Ta": "4 O (1 at 1.81, 1 at 1.87 and 2 at 1.88 Å) [TaO₄ tetrahedron]", "O1": "1 Ta at 1.81 Å and 3 Rb (1 at 2.79 and 2 at 3.31 Å)", "O2": "1 Ta at 1.87 Å, 1 Pb at 2.27 Å (Ta–O–Pb 110°) and 1 Rb at 3.10 Å", "O3": "1 Ta at 1.88 Å, 1 Pb at 2.23 Å (Ta–O–Pb 122°) and 2 Rb at 3.06 and 3.11 Å"}, "shortest_distances_of_other_pairs_Å": {"Pb–Ta": 3.39, "Rb–Ta": 3.73, "Rb–Pb": 3.81}, "lowest_mixture_of_other_formulas": [{"formula": "Rb2PbTa2O7", "space_group": "Fmm2", "share_of_atoms": 0.857, "formation_energy_eV_per_atom": -2.593, "structure_is_from": "our own calculations"}, {"formula": "PbO", "space_group": "P4/nmm", "share_of_atoms": 0.143, "formation_energy_eV_per_atom": -1.248, "structure_is_from": "the Materials Project"}], "energy_above_that_mixture_meV_per_atom": 112}, "notes_on_the_results": {"notes": ["Through its 3 O, Pb shares corners with 3 Ta. Through its 4 O, Ta shares corners with 3 Pb. That count leaves out Rb.", "No moments survive from a start with parallel spins.", "The band gap is direct, at a point near k = (0.5, 0.25, 0). Here k is in the reciprocal axes of the conventional cell."]}, "run_times": {"relaxation_and_ground_state": ["The learned potential PET-MAD, first guess at the structure, which DFT may not use (14 atoms): 11 s on 4 vCPUs (Intel Xeon).", "r²SCAN single point, 3 runs (14 atoms): from 9 s (24 k-points) to 26 s (36 k-points, spin-polarised) on 4 vCPUs (Intel Xeon), summing to 59 s.", "r²SCAN relaxation (14 atoms, 36 k-points, 6 steps): 12 s on 16 vCPUs (Intel Xeon).", "r²SCAN single point with band energies, 2 runs (14 atoms, 30 k-points): 8 s (bands at 77 k-points) and 11 s (bands at 47 k-points) on 16 vCPUs (Intel Xeon).", "r²SCAN single point with band energies (14 atoms, 30 k-points, bands at 15 k-points): 13 s on 4 vCPUs (Intel Xeon).", "r²SCAN+SOC single point with band energies, 2 runs (14 atoms, 24 k-points): 18 s (with a search for the band edges over many further k-points) and 20 s (bands at 14 k-points) on 16 vCPUs (Intel Xeon).", "Together these used 24 vCPU-minutes."]}}